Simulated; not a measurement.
{"formula": "Tl3Fe2Cl8", "space_group": "P-1", "property": "a calculation that gave no result", "of": {"calculation": "the phonons' Boltzmann equation", "settings": {"functional": "r2SCAN+U", "temperature": 300, "grain": 100}}, "method": {"name": "the phonons' Boltzmann equation, for the crystal as relaxed in r²SCAN+U+rVV10 (U = 2.5 eV on Fe)", "program": "dft"}, "notes": ["The remaining notes are on the crystal's structure and ground state.", "r²SCAN+U+rVV10 can choose the wrong magnetic order, or give one to a crystal that really has none.", "With a U, an order of the d orbitals can distort a crystal far more than it really does."], "caution": "Some of these results are doubtful; see the notes after them.", "structure": {"cell": {"a": 6.977, "b": 6.993, "c": 9.577, "alpha": 111.15, "beta": 90.01, "gamma": 119.58}, "sites": [["Tl", "1a", 0, 0, 0], ["Tl", "2i", 0.2017, 0.4041, 0.606], ["Fe", "2i", 0.4065, 0.8117, 0.2159], ["Cl", "2i", 0.2165, 0.5254, 0.3038], ["Cl", "2i", 0.2202, 0.9993, 0.6922], ["Cl", "2i", 0.3112, 0.0905, 0.3082], ["Cl", "2i", 0.3194, 0.6381, 0.9591]], "relaxed_in": "r²SCAN+U+rVV10 (U = 2.5 eV on Fe)", "starting_structure": "a calculated one from the Alexandria database"}, "ground_state": {"method": "r²SCAN+U+rVV10", "program": "dft", "energy_above_hull_meV_per_atom": 58, "magnetic_order": "ferromagnetic", "kind_of_order_is_decided_in_this_method": false}, "notes_on_the_results": {"notes": ["Those differ slightly, which adds to the error of any difference between the runs, and can by itself fail a check.", "It was stopped before it finished.", "The remaining notes are on the crystal's structure and ground state.", "The crystal's relaxation began in space group R-3m with 13 atoms in the primitive cell, and didn't keep that symmetry.", "The magnetic order is undecided, since the lowest states are too close to rank with confidence.", "The crystal comes out as a metal with its U, which suits insulators: a U favours moments, and an order of charges or orbitals that would open a gap can be missed."]}, "run_times": {"this_calculation": ["Drawing of randomly displaced supercells: 1 s on 4 vCPUs (AMD EPYC).", "r²SCAN+U+rVV10 single point, 63 runs (spin-polarised): from 2.3 min (39 atoms, 12 k-points) to 38 min (65 atoms, 12 k-points) on 16 vCPUs, summing to 14 h.", "r²SCAN+U+rVV10 single point (39 atoms, 16 k-points, spin-polarised): 1.8 min on 32 vCPUs (Intel Xeon).", "r²SCAN+U+rVV10 single point, with its SCF unconverged, 65 runs (spin-polarised): from 11 min (52 atoms, 12 k-points) to 85 min (65 atoms, 12 k-points) on 16 vCPUs, summing to 34 h.", "r²SCAN+U+rVV10 single point, 64 runs (spin-polarised): from 9.1 min (39 atoms, 24 k-points) to 82 min (52 atoms, 24 k-points) on 32 vCPUs, summing to 41 h.", "r²SCAN+U+rVV10 single point, 16 runs (spin-polarised): from 5.4 min (39 atoms, 12 k-points) to 51 min (65 atoms, 16 k-points) on 16 vCPUs (Intel Xeon), summing to 6.4 h.", "Together these used 2159 vCPU-hours."]}}